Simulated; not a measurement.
{"formula": "AgAsSe2", "space_group": "R-3m", "property": "an insulator's gap by GW with its levels iterated, and r²SCAN's screening held", "method": {"name": "evGW₀, starting from the crystal as relaxed in r²SCAN", "program": "VASP 6.6.1; our DFT code", "as_run": ["evGW₀, by VASP on top of our DFT code's G₀W₀, on the structure that r²SCAN relaxed in our DFT code, without spin–orbit coupling or phonons. The levels in G are iterated, while the orbitals and the screening stay r²SCAN's."], "by_quantity": ["band gap, least direct gap: evGW₀"], "in_general": "The quasiparticle levels are put back into the Green's function until they reproduce themselves, while the orbitals and the screening stay r²SCAN's. That suits s and p semiconductors, and fails where r²SCAN's bands are poor. Spin–orbit coupling and phonons are left out. On nine simple solids it missed measured gaps, with phonons' effect removed, by 0.1 eV on average and 0.4 at worst. Those tests extrapolated the basis, where this calculation takes our DFT code's correction for it, and their errors needn't hold where compact d or f levels form a band edge. Our DFT code calculates the first step and VASP the further cycles. Our own scripts extrapolate the first step in k-points, apply our DFT code's correction for the incomplete basis, add the cycles' change, and interpolate onto denser bands."}, "notes": ["evGW₀, by VASP on top of our DFT code's G₀W₀, on the structure that r²SCAN relaxed in our DFT code, without spin–orbit coupling or phonons. The levels in G are iterated, while the orbitals and the screening stay r²SCAN's."], "caution": "Some of these results are doubtful; see the notes after them.", "values": {"band_gap_by_evGW₀_in_eV": 0.4, "least_direct_gap_by_evGW₀_in_eV": 1.13}, "structure": {"cell": {"a": 3.892, "c": 19.619}, "sites": [["Ag", "3a", 0, 0, 0], ["As", "3b", 0, 0, 0.5], ["Se", "6c", 0, 0, 0.2454]], "relaxed_in": "r²SCAN", "starting_structure": "a measured one from the Crystallography Open Database"}, "notes_on_the_results": {"notes": ["Band gap by evGW₀: 0.40 eV, indirect, from a point near k = (0.21, 0.21, 0) to the zone-boundary point k = (0, 0, 1.5). The least direct gap is 1.13 eV, at a point near k = (0, 0.18, 0.19). Here k is in the reciprocal axes of the conventional cell.", "Between the two edge states r²SCAN gives a gap of 0.12 eV, one step of GW from it gives 0.37 and evGW₀ gives 0.40.", "One step keeps only the share Z of the correction, 0.76 at the top and 0.77 at the bottom.", "Convergence: the first step is our DFT code's, extrapolated in its k-mesh, and with that program's own correction for its incomplete basis, which VASP's cycles lack. What the cycles add to it is VASP's, on 32 k-points with the screening cut off at 100 eV. The numerical error is about ±0.27 eV, its largest part from the first step. That error's share from the basis isn't measured for this crystal, but is taken as 40% of G₀W₀'s correction for it, and at least 0.25 eV, with more for the cycles.", "So narrow a gap in r²SCAN screens too strongly, which these cycles don't mend. The compact d levels of Ag converge very slowly with the basis in GW, so where they form a band edge, the gap rests on our DFT code's correction for that basis, and may be off by a few tenths of an eV."], "on_the_method": {"caveats": ["So narrow a gap in r²SCAN screens too strongly, which these cycles don't mend. The compact d levels of Ag converge very slowly with the basis in GW, so where they form a band edge, the gap rests on our DFT code's correction for that basis, and may be off by a few tenths of an eV.", "The numerical error is about ±0.27 eV, its largest part from the first step. That error's share from the basis isn't measured for this crystal, but is taken as 40% of G₀W₀'s correction for it, and at least 0.25 eV, with more for the cycles."], "uncertainty_of_the_calculation": {"band gap": "0.27 eV"}}}, "run_times": {"this_calculation": ["Our DFT code, G₀W₀@r²SCAN quasiparticle energies with their ground state (4 atoms, 64 k-points, 228 bands, 100 eV screening cutoff): 77 s on 4 vCPUs (Intel Xeon).", "Our DFT code, G₀W₀@r²SCAN quasiparticle energies with their ground state (4 atoms, 196 k-points, 228 bands, 100 eV screening cutoff): 5.5 min on 16 vCPUs (AMD EPYC).", "Our DFT code, G₀W₀@r²SCAN quasiparticle energies without the basis correction, with their ground state (4 atoms, 196 k-points, 228 bands, 100 eV screening cutoff): 2.1 min on 4 vCPUs (Intel Xeon).", "Our DFT code, G₀W₀@r²SCAN quasiparticle energies with the basis correction, with their ground state (4 atoms, 196 k-points, 163 bands, 100 eV screening cutoff): 76 s on 4 vCPUs (Intel Xeon).", "Our DFT code, r²SCAN single point with band energies (4 atoms, 256 k-points, bands at 36 k-points): 5 s on 4 vCPUs (Intel Xeon)."]}}